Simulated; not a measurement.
{"formula": "Hf3ZrO8", "space_group": "P1", "property": "point defect", "of": {"defect": "Fe on Hf's site", "site": ["Hf", "1a", 0.5346, 0.5004, 0.9356]}, "method": {"name": "r²SCAN supercell at one k-point, searched from several starting structures in PBEsol, relaxed in VASP, given its energies by single points in our DFT code, corrected for its size, and set against HSE06's band edges", "program": "VASP 6.6.1 for the supercells' structures, with our DFT code for their energies, our DFT code for the band edges and the permittivity, and pydefect 0.10.1 for the correction", "known_error": "Twenty-nine levels of Ti to Cu, nearly all in tetrahedral semiconductors, were 0.2 eV from measured ones on average, but both in gaps of over 3.5 eV were 0.8 too high; formation energies were 0.5 eV off for Schottky and Frenkel pairs, nearly all in halides, and a like calculation of neutral oxygen vacancies was 0.8 eV off. All those tests but the oxygen vacancies' had VASP's energies for the supercells, and not our DFT code's. The cells weren't relaxed again in our DFT code, which would usually change the energies only slightly. A capture's relaxation and emission peak are more sensitive to that."}, "notes": ["Where Fe has a partly filled d or f shell, its levels are less sure, since r²SCAN misplaces such a shell.", "The remaining notes are on the crystal's structure and ground state.", "The gap in r²SCAN is typically 20 to 30% too narrow, by our tests."], "caution": "Some of these results are doubtful; see the notes after them.", "values": {"host_band_gap_eV": 5.78, "stable_charges": [1, 0, -1, -2, -3, -4], "transition_levels": [{"charges": "+1/0", "above_valence_band_eV": 1.26, "below_conduction_band_eV": 4.52}, {"charges": "0/-1", "above_valence_band_eV": 1.47, "below_conduction_band_eV": 4.31}, {"charges": "-1/-2", "above_valence_band_eV": 3.7, "below_conduction_band_eV": 2.08}, {"charges": "-2/-3", "above_valence_band_eV": 5.33, "below_conduction_band_eV": 0.45}, {"charges": "-3/-4", "above_valence_band_eV": 5.47, "below_conduction_band_eV": 0.31}], "formation_energy_with_fermi_level_at_valence_band_top_eV": {"+2": 1.35, "+1": 0.52, "0": 1.78, "-1": 3.25, "-2": 6.95, "-3": 12.28, "-4": 17.75}, "formation_energy_with_fermi_level_in_mid_gap_eV": 0.36, "growth_for_these_energies": {"favours_the_defect": "most", "chemical_potentials_from_elements_at_0_K_eV": {"Fe": -2.57, "Hf": -9.21}, "in_equilibrium_with": ["the phases into which the crystal would decompose, in its place", "O₂ gas at 1000 K and 1 bar", "solid ZrO₂ from the Materials Project", "solid Fe₂O₃ from the Materials Project"]}, "unpaired_electrons": {"+1": 3, "0": 4, "-1": 5, "-2": 4, "-3": 3, "-4": 2}, "capture_of_a_carrier": {"charge_before": -2, "captures": "hole", "zero_phonon_line_eV": 3.7, "relaxation_energy_eV": 0.83, "mean_phonon_energy_meV": 63, "huang_rhys_factor": 13.2, "classical_barrier_to_nonradiative_capture_eV": 2.47, "emission_peak_if_radiative_eV": 2.87, "emission_width_at_300_K_eV": 0.59}}, "structure": {"cell": {"a": 5.041, "b": 5.069, "c": 5.256, "alpha": 90.09, "beta": 90.01, "gamma": 90.15}, "sites": [["Hf", "1a", 0, 0, 0], ["Hf", "1a", 0, 0.5007, 0.4353], ["Hf", "1a", 0.5346, 0.5004, 0.9356], ["Zr", "1a", 0.5329, 0.0008, 0.4989], ["O", "1a", 0.1954, 0.1417, 0.3358], ["O", "1a", 0.2008, 0.6429, 0.1035], ["O", "1a", 0.3369, 0.1406, 0.8374], ["O", "1a", 0.3373, 0.6371, 0.6027], ["O", "1a", 0.7301, 0.2514, 0.1981], ["O", "1a", 0.7312, 0.7498, 0.2353], ["O", "1a", 0.8069, 0.2504, 0.7001], ["O", "1a", 0.8076, 0.7491, 0.7367]], "relaxed_in": "r²SCAN", "starting_structure": "an ordered model of a disordered alloy, made by putting other elements into a structure from the Materials Project or the Crystallography Open Database and relaxing it with the learned potential PET-OMat"}, "ground_state": {"method": "r²SCAN", "program": "our DFT code", "energy_above_hull_meV_per_atom": 20, "magnetic_order": "none"}, "notes_on_the_results": {"notes": ["Charges from +4 to −4 were calculated, in a supercell of 96 atoms whose images lie 10.5 Å apart. There, at one mean-value k-point, away from Γ, VASP relaxed 47 defect structures with PBEsol, and then, with r²SCAN, the best at each charge that the defect held. A relaxation stops, often at its first step in the second functional, once it is predicted to gain under 4 meV more in the first or 8 meV in the second, and that gain is counted. One that runs out of steps may have up to 50 meV left. The size correction (after Kumagai and Oba) uses a static permittivity of 20 to 25 by axis. Of three sites it is on the one that is lowest at a charge of −2, by 0.00 and 0.02 eV in PBEsol. Its other charges were started only there, and on another site its levels may differ.", "Aligned by the mean electrostatic potential, HSE06's valence-band top lies 0.72 eV below r²SCAN's, and its conduction-band bottom 0.43 eV above r²SCAN's, whose gap is 4.63 eV with the supercell's settings. These values leave out spin–orbit coupling, which narrows the ground state's gap by 0.03 eV. Unless it is said below, a deep level stays put while those edges move, so its depth changes by that edge's shift.", "The formation energies and levels are from single points in our DFT code with r²SCAN, at the same k-point, on the structures that VASP relaxed: the perfect cell's and the defect's at charges of +4, +2, +1, 0, −1, −2, −3 and −4. The elements' energies are our DFT code's too, as the chemical potentials are. The structures, the spins, the orbitals that decide which states count and the relaxation that follows a capture are VASP's. So are r²SCAN's own gap and band edges above, and the energy by which the perfect crystal traps a carrier, which therefore compares only roughly with the energies here.", "At a charge of −2, with four unpaired electrons and 94% of the atoms' spin on one Fe, it has 6 O at 2.02 to 2.40 Å, where Hf had 7 O at 2.03 to 2.25 Å. At a charge of −3, with three unpaired electrons and 90% of the atoms' spin on one Fe, it has 5 O at 2.01 to 2.45 Å, where Hf had 7 O at 2.03 to 2.25 Å, and lies 0.7 Å off the site. At a charge of −1, with five unpaired electrons and 85% of the atoms' spin on one Fe, it has 6 O at 1.93 to 2.29 Å, where Hf had 7 O at 2.03 to 2.25 Å. At a charge of 0, with four unpaired electrons and 86% of the atoms' spin on one Fe, it has 5 O at 1.80 to 2.06 Å, where Hf had 7 O at 2.03 to 2.25 Å, and lies 0.3 Å off the site. At a charge of −4, with two unpaired electrons and 82% of the atoms' spin on one Fe, it has 3 O at 1.89 to 2.00 Å, where Hf had 7 O at 2.03 to 2.25 Å, and lies 1.1 Å off the site.", "At a charge of +4 it or the atoms near it can rearrange, but the best such structure that was found misses being stable by 0.11 eV where it comes nearest: it has 6 O at 1.64 to 2.07 Å, where Hf had 7 O at 2.03 to 2.25 Å, and lies 0.3 Å off the site.", "These energies put the crystal 20 meV per atom above its competing phases of other formulas, which is within the functional's error, so it is taken as level with them, which narrows the chemical potentials' range or fixes them.", "At a charge of −2 the defect can capture a hole from the valence-band top, which frees 3.70 eV. The atoms then move, by 1.5 amu^½ Å in mass-weighted distance, and give 0.83 eV to phonons, so the emission peaks at 2.87 eV. Of that relaxation, 0.30 eV is the correction for the cell's size, mostly for the ions' polarisation beyond it. The motion and its forces are only those within the cell. By the forces that set off that motion, the phonons' mean energy is 63 meV, and so the Huang–Rhys factor is 13. That makes the band 0.54 eV wide at half its height in the cold, and 0.59 eV at 300 K. The two states' parabolas cross 2.5 eV up, which is the classical barrier to capture without light. Any error in HSE06's gap passes into these energies. Stiff modes rule the phonons' mean energy, so the Huang–Rhys factor is a lower bound. This isn't the light of a transition within Fe's own d or f shells, which wasn't calculated. The hole is taken from its band's edge, though by this method it first traps itself in this crystal, by 0.54 eV, which would lower the zero-phonon line by as much. In our tests in GaN, this method's emission peaks were 0.15 to 0.9 eV too low.", "These numbers aren't settled, and are only for information. With the Fermi level at the valence-band top, the formation energy came out at 0.64 eV at a charge of +4.", "O₂ is taken as no richer than at 1000 K and 1 bar, and all else is at 0 K. With the Fermi level less than 2.53 eV below the conduction-band bottom its energy is below zero, so it would form until it had pushed the Fermi level back.", "The level (−3/−4) lies inside r²SCAN's own conduction band, and would leave the gap if it moved with that edge to HSE06's. By this method, the last electron at a charge of −3 and −4 is bound hardly more deeply, if at all, than one that traps itself in the perfect crystal, which gains 0.44 eV with its self-interaction avoided. So it may belong or pass to the host, and those charges may not be stable. The charges 0 and −3 are stable by 0.11 eV at most, which is within this method's error, so they may not all be stable. Its structure at a charge of +1 isn't described here, and may differ by bonds that are broken or made. Only the nearest neighbours are listed, so longer bonds may be left out. HSE06 often makes so wide a gap too narrow, by a few tenths of an eV or, in the widest, by over 2 eV, so levels may lie further from one edge or both than is given, and one just inside the true gap may be missed. The edges' error also passes into the formation energies of charged states, and of those with a shallow or localised carrier."]}, "run_times": {"this_property": ["Our DFT code, r²SCAN single point, 10 runs: from 11 s (12 atoms, 90 k-points) to 3.2 min (96 atoms, 1 k-point, spin-polarised, charged cell) on 4 vCPUs, summing to 17 min.", "Our DFT code, HSE06 single point with band energies (12 atoms, 36 k-points, bands at 2 k-points): 37 s on 16 vCPUs (AMD EPYC).", "Our DFT code, r²SCAN single point with band energies (12 atoms, 128 k-points, bands at 4 k-points): 13 s on 4 vCPUs (AMD EPYC).", "Our DFT code, r²SCAN DFPT Γ-point phonons, permittivity and Born charges with their ground state (12 atoms, 90 k-points, 90-point k-mesh for the density and further k-points of its own for the field's response): 76 s on 16 vCPUs (Intel Xeon).", "pydefect, finite-size charge corrections, 51 runs: 2 to 4 s each on 4 vCPUs (AMD EPYC), summing to 2.3 min.", "Its runs, timed or not, include those on the perfect crystal, and any on an element, but not those behind its hull of competing phases."]}}